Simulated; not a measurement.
{"formula": "Ba3Lu4O9", "space_group": "R32", "property": "point defect", "of": {"defect": "interstitial Ba"}, "method": {"name": "r²SCAN supercell at one k-point, searched from several starting structures in PBEsol, corrected for its size, and set against HSE06's band edges", "program": "VASP 6.6.1, with our DFT code for the band edges and the permittivity, and pydefect 0.10.1 for the correction", "known_error": "This sort of defect wasn't checked systematically, but donors' levels deeper than 0.1 eV were 0.4 eV from measured ones on average, and anion vacancies' 0.6 eV; formation energies were 0.5 eV off for Schottky and Frenkel pairs, nearly all in halides, and a like calculation of neutral oxygen vacancies was 0.8 eV off."}, "notes": ["Charges from +2 to 0 were calculated, in a supercell of 64 atoms whose images lie 10.8 Å apart. There, at one mean-value k-point, away from Γ, VASP relaxed eight defect structures with PBEsol, and then, with r²SCAN, the best at each charge that the defect held. A relaxation stops, often at its first step in the second functional, once it is predicted to gain under 4 meV more in the first or 8 meV in the second, and that gain is counted. One that runs out of steps may have up to 50 meV left. The size correction (after Kumagai and Oba) uses a static permittivity of 21 to 58 by axis.", "Only its likeliest places were calculated, so a lower one may have been missed. Only the nearest neighbours are listed, so longer bonds may be left out.", "The remaining notes are on the crystal's structure and ground state.", "The gap in r²SCAN is typically 20 to 30% too narrow, by our tests."], "caution": "Some of these results are doubtful; see the notes after them.", "values": {"stable_charges": null, "transition_levels": null, "formation_energy_with_fermi_level_at_valence_band_top_eV": null, "formation_energy_with_fermi_level_in_mid_gap_eV": null}, "structure": {"cell": {"a": 5.999, "c": 24.889}, "sites": [["Ba", "3a", 0, 0, 0], ["Ba", "6c", 0, 0, 0.4183], ["Lu", "6c", 0, 0, 0.157], ["Lu", "6c", 0, 0, 0.2819], ["O", "9d", 0.5498, 0, 0], ["O", "18f", 0.0121, 0.4611, 0.4436]], "relaxed_in": "r²SCAN", "starting_structure": "a calculated one from the Open Quantum Materials Database"}, "ground_state": {"method": "r²SCAN", "program": "our DFT code", "energy_above_hull_meV_per_atom": 8, "magnetic_order": "none"}, "notes_on_the_results": {"notes": ["The perfect crystal gains by a distortion that a defect or a carrier set off in another calculation, so it is probably unstable at 0 K, and these numbers are for the undistorted form.", "The band edges are HSE06's, by our DFT code, 4.7 eV apart. Aligned by the mean electrostatic potential, HSE06's valence-band top lies 0.97 eV below r²SCAN's, and its conduction-band bottom 0.16 eV above r²SCAN's, whose gap is 3.57 eV with the supercell's settings. Unless it is said below, a deep level stays put while those edges move, so its depth changes by that edge's shift.", "The defect's levels aren't settled, since at a charge of +2 the whole cell rearranged. Started from the same rearrangement, the perfect supercell gains nothing that matters in PBEsol, so the rearrangement is the defect's own, and reaches too far for this cell.", "The study goes on without counting those runs of the defect, so none of the numbers below is settled. As the Fermi level rises through the gap, the defect's charge goes from +2 to +1, then 0. (+2/+1) lies 3.23 eV above the valence-band top and 1.47 eV below the conduction-band bottom. (+1/0) lies 3.94 eV above the valence-band top and 0.76 eV below the conduction-band bottom.", "At a charge of +2, it has 6 O at 2.62 to 3.12 Å, 2 Lu at 2.86 to 3.02 Å and 2 Ba at 3.01 Å, and 2 Ba atoms have moved 0.7 to 0.8 Å away from it. At a charge of +1, with one unpaired electron and 57% of the atoms' spin on two Ba, it has 7 O at 2.69 to 3.22 Å, 3 Lu at 2.81 to 3.18 Å and 2 Ba at 2.92 to 3.00 Å, and one O atom has moved 0.8 Å towards it. At a charge of 0, it has 7 O at 2.70 to 3.24 Å, 3 Lu at 2.80 to 3.18 Å and 2 Ba at 2.89 to 2.97 Å, and 2 Ba atoms have moved 0.7 to 0.8 Å away from it.", "Formation energy, not settled: 3.40 eV with the Fermi level in mid-gap (−1.30 eV at the valence-band top and 5.87 eV at the conduction-band bottom), under the conditions of growth that favour the defect most, with a chemical potential, counted from the element at 0 K, of 0.00 eV for Ba, in equilibrium with elemental Ba. Under the conditions that favour it least, it costs 4.48 eV more. Where the energy is below zero, the defect would form until it had moved the Fermi level.", "At a charge of +1 the defect can capture a hole from the valence-band top, which frees 3.23 eV. Its luminescence isn't settled, since its levels aren't, so these numbers are only for information. The atoms then move, by 4.3 amu^½ Å in mass-weighted distance, and give 0.66 eV to phonons, so the emission peaks at 2.57 eV. Of that relaxation, 0.38 eV is the correction for the cell's size, mostly for the ions' polarisation beyond it. The motion and its forces are only those within the cell. By the forces that set off that motion, the phonons' mean energy is 49 meV, and so the Huang–Rhys factor is 13. That makes the band 0.42 eV wide at half its height in the cold, and 0.49 eV at 300 K. The two states' parabolas cross 2.5 eV up, which is the classical barrier to capture without light. Any error in HSE06's gap passes into these energies.", "At a charge of +2 and 0 at least one starting structure didn't settle, or rearranged the whole cell, and is left out. No run was made at a negative charge, since the search stops where PBEsol shows no level of the defect's own for more electrons, so such a state isn't ruled out.", "These further numbers aren't settled. Another state at a charge of +2 isn't counted, since the whole cell rearranged. If it is counted, then by r²SCAN's own states, at +2, +1 and 0, (+2/0) lies 0.25 eV below the conduction-band bottom. The formation energy in mid-gap is then 1.67 eV, under the conditions of growth that favour the defect most.", "The remaining notes are on the crystal's structure and ground state.", "The crystal lies 8 meV per atom above another structure of this formula, one from the Materials Project in space group R3."]}, "run_times": {"this_property": ["Our DFT code, r²SCAN single point (16 atoms, 49 k-points): 8 s on 4 vCPUs (AMD EPYC).", "Our DFT code, HSE06 single point with band energies (16 atoms, 25 k-points, bands at 4 k-points): 2.3 min on 16 vCPUs (Intel Xeon).", "Our DFT code, r²SCAN single point with band energies (16 atoms, 108 k-points, bands at 4 k-points): 12 s on 4 vCPUs (AMD EPYC).", "Our DFT code, r²SCAN DFPT Γ-point phonons, permittivity and Born charges with their ground state (16 atoms, 49 k-points, further k-points of its own for the field's response): 56 s on 16 vCPUs (AMD EPYC).", "pydefect, finite-size charge corrections, 11 runs: 2 to 3 s each on 4 vCPUs (AMD EPYC), summing to 25 s.", "Its runs, timed or not, include those on the perfect crystal, and any on an element, but not those behind its hull of competing phases."]}}